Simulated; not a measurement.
{"formula": "CaTiPt2Ga2", "space_group": "P-3m1", "property": "orbital make-up of the electronic states", "method": {"name": "r²SCAN, with Löwdin's projections of the states", "program": "our DFT code", "known_error": "In our tests on 61 crystals, our DFT code and VASP agreed within 0.05 eV on a centre and 1 point on a share nine times in ten, but another choice of orbitals often changes a share by 10 to 60% of itself, and typically moves a centre by 0.1 eV, or by 0.3 for an early metal's d and 0.7 for a metal's p."}, "notes": ["Our DFT code projects the states on free atoms' orbitals, made orthogonal by Löwdin's method, and our own script averages over energy, so counts and shares are approximate.", "A shell's centre is the mean energy of the middle 80% of its filled states, over all its element's atoms, and its marks are the means around their 10% and 90% points. Its count includes its share of the bonds, so a formally empty shell has one too.", "Energies are from the Fermi level, and states are counted down to −12 eV, or −17 for Ti 3d, Ga 4s and Ga 4p. A shell may have gaps between its marks, so its centre is a mean and needn't be a level. Weight in a distant band can pull a mark far out, and the centre too.", "Densities of states are of both spins, and are converged to about 5%, except beside narrow peaks and in dips. Those at the Fermi level are averaged over about 0.1 eV, so beside a steep edge they take in its tail.", "The rest of the states lies in shells that aren't named, such as most elements' outer s, or in no orbital, as between the atoms. Most metals' empty p shells aren't projected on, so their neighbours' counts and shares take in part of that weight.", "The empty d shell of Ca is projected on for the shares, and not for the counts.", "The d shell of Ca is wide enough to take in part of the neighbours' states, so its weight at the Fermi level can be too high.", "These states are calculated without spin–orbit coupling, which would split Pt 5d."], "structure": {"cell": {"a": 4.335, "c": 6.819}, "sites": [["Ca", "1a", 0, 0, 0], ["Ti", "1b", 0, 0, 0.5], ["Pt", "2d", "1/3", "2/3", 0.3095], ["Ga", "2d", "1/3", "2/3", 0.7027]], "relaxed_in": "r²SCAN", "starting_structure": "a calculated one from the Alexandria database"}, "values": {"filled_shells": {"Ti 3d": {"electrons_per_atom": 2.8, "centre_eV": -2.05, "lower_mark_eV": -5.6, "upper_mark_eV": -0.2}, "Pt 5d": {"electrons_per_atom": 9.0, "centre_eV": -3.57, "lower_mark_eV": -5.1, "upper_mark_eV": -2.2}, "Ga 4s": {"electrons_per_atom": 1.3, "centre_eV": -6.69, "lower_mark_eV": -8.8, "upper_mark_eV": -1.9}, "Ga 4p": {"electrons_per_atom": 2.6, "centre_eV": -2.88, "lower_mark_eV": -5.9, "upper_mark_eV": -0.4}}, "states_at_the_fermi_level_per_eV_per_atom": 0.53, "mean_states_per_eV_per_atom_in_ranges_from_the_fermi_level": {"−1.5 to 0 eV": 0.53, "−0.3 to 0 eV": 0.62, "0 to 0.3 eV": 0.47, "0 to 1.5 eV": 0.7}, "shares_at_the_fermi_level_percent": {"Ti 3d": 37, "Ga 4p": 31, "Pt 5d": 18, "Ca 3d": 6, "Ga 4s": 1, "the rest": 7}, "states_at_the_fermi_level_per_eV_per_atom_of_its_element": {"Ca 3d": 0.2, "Ti 3d": 1.19, "Pt 5d": 0.29, "Ga 4s": 0.015, "Ga 4p": 0.5}}, "ground_state": {"method": "r²SCAN", "program": "our DFT code", "energy_above_hull_meV_per_atom": 17, "magnetic_order": "none"}, "notes_on_the_results": {"notes": ["Within 1.5 eV of the Fermi level the density of states, per eV and atom and averaged over about 0.1 eV, is highest (1.29) at +1.10 eV. Within 1.5 eV of the Fermi level it is lowest (0.26) at the lower end of that range."]}, "run_times": {"this_property": ["Our DFT code, r²SCAN single point with density of states, 2 runs (6 atoms, 500 k-points, 3,240-point k-mesh for the density of states): 12 to 14 s each on 16 vCPUs (AMD EPYC).", "Of these, the runs added for the analysis of the shells (methods run: r²SCAN) used 3.7 vCPU-minutes.", "Of these, the runs added for the analysis of the Fermi level (methods run: r²SCAN) used 3.2 vCPU-minutes.", "A calculation may also rest on runs that weren't added for it."]}}